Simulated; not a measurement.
{"formula": "VZn2", "space_group": "Cmcm", "property": "electric field gradients and quadrupole couplings", "method": {"name": "r²SCAN", "program": "dft", "known_error": "In our tests on 74 crystals, none a known magnet or with a U, 83 quadrupole couplings lay typically 10% from the measured ones, but small ones can be far off, and in four salts with nearly degenerate d orbitals Fe's Mössbauer splittings were mostly 1.6 to 3 times too large."}, "notes": ["The gradients are for atoms at rest. Vzz is the tensor's principal value of largest size. A coupling is the size of eQVzz/h, for the isotope's tabulated quadrupole moment Q (Stone, IAEA, INDC(NDS)-0833, 2021). A site's number counts its element's sites in the structure's order.", "The gradients are those of the magnetic state, whose order, uneven filling of the orbitals or slight distortion can give a site a gradient or an asymmetry that the structure's symmetry forbids. Where it makes a site's atoms differ, the largest is given. An NQR line leaves out the hyperfine field of that order, which would split it.", "The remaining notes are on the crystal's structure and ground state.", "r²SCAN can give a metal moments that are too large, or that the real one lacks, and can choose the wrong order.", "r²SCAN's large moments on V made several metals' volumes over 5% too large in our tests."], "caution": "Some of these results are doubtful; see the notes after them.", "structure": {"cell": {"a": 2.671, "b": 14.302, "c": 4.373}, "sites": [["V", "4c", 0, 0.0461, 0.25], ["Zn", "4c", 0, 0.3831, 0.25], ["Zn", "4c", 0, 0.7165, 0.25]], "relaxed_in": "r²SCAN", "starting_structure": "a calculated one from the Open Quantum Materials Database"}, "values": {"sites": {"V": {"Vzz_1e21_V_per_m2": -0.32, "asymmetry": 0.45, "Vzz_axis": "along c", "isotope": "51V", "quadrupole_coupling_size_MHz": 0.403, "highest_NQR_line_MHz": 0.085}, "Zn1": {"Vzz_1e21_V_per_m2": 2.37, "asymmetry": 0.42, "isotope": "67Zn", "quadrupole_coupling_size_MHz": 6.99, "highest_NQR_line_MHz": 2.03}, "Zn2": {"Vzz_1e21_V_per_m2": -2.39, "asymmetry": 0.55, "isotope": "67Zn", "quadrupole_coupling_size_MHz": 7.06, "highest_NQR_line_MHz": 2.01}}}, "ground_state": {"method": "r²SCAN", "program": "dft", "energy_above_hull_meV_per_atom": 43, "magnetic_order": "antiferromagnetic"}, "notes_on_the_results": {"notes": ["At V, a coarser mesh of k-points changes the gradient by 11%.", "By Löwdin's projections, V's d orbitals hold 4.20 electrons, and dxy + dx²−y² − (dxz + dyz)/2 − dz² is −0.08, with z along the axis of Vzz. These counts move charge from anions to cations, so they compare only between sites with like neighbours, and to about 0.03 electron. A positive imbalance makes Vzz more positive, but uneven p orbitals, which aren't counted, often outweigh it.", "At Zn1 and Zn2, a coarser mesh of k-points may change the gradient by up to a quarter, or by 0.04 × 10²¹ V/m² where it is small.", "The remaining notes are on the crystal's structure and ground state.", "The crystal lies 43 meV per atom above another structure of this formula, one from Alexandria in space group I4/mmm."]}, "run_times": {"this_property": ["r²SCAN single point with electric field gradients, 2 runs (12 atoms, spin-polarised): 25 s (540 k-points) and 59 s (1,134 k-points) on 16 vCPUs (AMD EPYC).", "r²SCAN single point (12 atoms, 540 k-points, spin-polarised): 26 s on 16 vCPUs (AMD EPYC).", "Together these used 29 vCPU-minutes."]}}